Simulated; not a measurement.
{"formula": "AgCuIn2S4", "space_group": "I-42m", "property": "point defect", "of": {"defect": "Ag on Cu's site"}, "method": {"name": "r²SCAN supercell at one k-point, searched from several starting structures in PBEsol, corrected for its size, and set against HSE06's band edges", "program": "VASP 6.6.1, with our DFT code for the band edges and the permittivity, and pydefect 0.10.1 for the correction"}, "notes": ["Charges from +2 to −2 were calculated, in a supercell of 48 atoms whose images lie 10.6 Å apart. There, at one mean-value k-point, away from Γ, VASP relaxed 14 defect structures with PBEsol, and then, with r²SCAN, the best at each charge that the defect held. A relaxation stops, often at its first step in the second functional, once it is predicted to gain under 4 meV more in the first or 8 meV in the second, and that gain is counted. One that runs out of steps may have up to 50 meV left. The size correction (after Kumagai and Oba) uses a static permittivity of 9.9 to 11.2 by axis, from our DFT code's perturbation theory with r²SCAN. That functional gives this crystal a direct gap of only 0.31 eV, so the permittivity is a rough one, from a coarse k-mesh that avoids the points of high symmetry.", "Where Ag has a partly filled d or f shell, its levels are less sure, since r²SCAN misplaces such a shell.", "An electron that might trap itself beside it wasn't sought. Only the nearest neighbours are listed, so longer bonds may be left out.", "The remaining notes are on the crystal's structure and ground state.", "r²SCAN puts Cu's and Ag's filled d levels too high, so such a compound's gap is typically 0.6 to 1.1 eV too narrow, and can close."], "structure": {"cell": {"a": 5.681, "c": 11.296}, "sites": [["Ag", "2a", 0, 0, 0], ["Cu", "2b", 0, 0, 0.5], ["In", "4d", 0, 0.5, 0.25], ["S", "8i", 0.2316, 0.2316, 0.3803]], "relaxed_in": "r²SCAN", "starting_structure": "a calculated one from the Alexandria database"}, "values": {"host_band_gap_eV": 1.08, "stable_charges": [0], "transition_levels": [], "formation_energy_with_fermi_level_at_valence_band_top_eV": {"0": 0.18}, "formation_energy_with_fermi_level_in_mid_gap_eV": 0.18, "growth_for_these_energies": {"favours_the_defect": "most", "chemical_potentials_from_elements_at_0_K_eV": {"Ag": 0.0, "Cu": -0.26}, "in_equilibrium_with": ["the phases into which the crystal would decompose, in its place", "solid AgInS₂ from the Materials Project", "solid CuInS₂ from the Materials Project"]}}, "ground_state": {"method": "r²SCAN", "program": "our DFT code", "energy_above_hull_meV_per_atom": 6, "magnetic_order": "none"}, "notes_on_the_results": {"notes": ["Aligned by the mean electrostatic potential, HSE06's valence-band top lies 0.63 eV below r²SCAN's, and its conduction-band bottom 0.13 eV above r²SCAN's, whose gap is 0.32 eV with the supercell's settings. Unless it is said below, a deep level stays put while those edges move, so its depth changes by that edge's shift.", "The defect is neutral at every Fermi level, with no level in the gap.", "At a charge of 0, it has 4 S at 2.49 Å, where Cu had 4 S at 2.30 Å.", "These energies put the crystal 6 meV per atom above its competing phases of other formulas, which is within the functional's error, so it is taken as level with them, which narrows the chemical potentials' range or fixes them."], "on_the_method": {"known_error": "This sort of defect wasn't checked systematically, but donors' levels deeper than 0.1 eV were 0.4 eV from measured ones on average, and anion vacancies' 0.6 eV; formation energies were 0.5 eV off for Schottky and Frenkel pairs, nearly all in halides, and a like calculation of neutral oxygen vacancies was 0.8 eV off."}}, "run_times": {"this_property": ["Our DFT code, r²SCAN single point (8 atoms, 75 k-points): 7 s on 4 vCPUs (AMD EPYC).", "Our DFT code, HSE06 single point (8 atoms, 75 k-points): 29 s on 16 vCPUs (AMD EPYC).", "Our DFT code, r²SCAN single point with band energies (8 atoms, 5×5×5 k-mesh, bands at 4 k-points): 8 s on 4 vCPUs (AMD EPYC).", "Our DFT code, r²SCAN DFPT permittivity and Born charges with their ground state (8 atoms, 75 k-points): 9.4 min on 4 vCPUs (AMD EPYC).", "Our DFT code, r²SCAN DFPT Γ-point phonons with their ground state (8 atoms, 75 k-points): 7.6 min on 16 vCPUs (AMD EPYC).", "pydefect, finite-size charge corrections, 11 runs: 1 to 4 s each on 4 vCPUs (AMD EPYC), summing to 23 s.", "Its runs, timed or not, include those on the perfect crystal, and any on an element, but not those behind its hull of competing phases."]}}